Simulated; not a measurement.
{"what": "The passage of one Mn atom through monolayer 1T-HfSe₂ with no defect.", "series": ["Metals through monolayer 1T-HfSe₂ with no defect (the metal changes)", "Mn through openings in monolayer 1T-HfSe₂ (the opening changes)", "Mn through sheets with no defect (the sheet changes)"], "method": "Plane-wave PAW DFT in our DFT code, with a smooth cutoff about 480 eV, Gaussian smearing of 0.01 eV, a dipole correction and a search for lower electronic states at each minimum and top. Structures, and every value that names no other method, are from r²SCAN+rVV10 on Γ alone, at its own lattice constant. The values of HSE06+rVV10, rev-vdW-DF2, RPBE are single points at those structures, and not their own minima or saddles. HSE06's rVV10 has our DFT code's own fitted damping. RPBE has no dispersion. Each value under energies includes the change that r²SCAN+rVV10 gave on a Γ-centred 3×3 k-mesh. The periodic cell is neutral, with one guest, and the sheet free-standing, with no substrate, metal film or field. Energies are static, with no zero-point or thermal terms, and with collinear spin and no spin–orbit coupling.", "search": "The learned potential PET-MAD-S 1.6 proposed the structures: it dropped the atom on up to ten spots of each face (or of one, where they're alike) and put it at 16 random places in the sheet, all within 2.5 Å of the cell's middle, and relaxed 4 ways through, of which 2 had their minima relaxed in DFT. The minima and tops given here were then relaxed in r²SCAN+rVV10, with every atom free and the cell fixed, the tops by a climbing elastic band. The atom was also dropped on any of the usual sites that those lacked in r²SCAN+rVV10 itself. The path is the lowest over all those hops, which may be joined through copies by symmetry. Hops that looked far lower than the highest weren't climbed. No path was tried on which the atom stays behind in place of one of the sheet's, so a lower route may exist. The landings and the path were chosen on the coarser k-mesh. In choosing the deepest minimum, one more within 0.15 eV of the lowest was also compared on the finer one.", "lab_check": "The barriers are unchecked, as we found no measured one for a metal's passage through a known opening. Against related measurements, mostly on supported sheets or bulk crystals, r²SCAN+rVV10 missed two of our marks. Taking a top under the free atom's energy plus 0.3 eV as passable, it gave 4 of 5 reported outcomes (3 of them inferred with DFT's help), but not the only one that was blocked, Au at bilayer silica. For K on graphene it gave a binding 46% (0.46 eV) stronger, and a height just over 7% lower, than those on graphite, against marks of 25% and 7%. It met our marks on 6 bond lengths in graphene's holes (1.2% off on average; 4 are EXAFS fits of N-doped carbon powders) and on adatoms' sites and magnetism (5 of 6 right, but not Co's site).", "known_errors": "The search can miss a lower path or minimum. A second one, with other random starts and twice the effort, moved 5 of 58 random cases' barriers by over 0.1 eV: one down by 0.4 eV (53%), and four up by 8 to 14%. Another learned potential led DFT to a barrier over 0.1 eV lower in 2 of 27 (by 4 to 5%), and to such a deeper minimum in 1 of 28 (by 7% of its binding). Cells about twice as large moved 10 barriers by 0.05 eV on average (1.5% of their mean, but 45% of the smallest), and their binding energies by up to 7%, though the cases that depend most on the k-mesh weren't among them. In 4 cases VASP, on the same structures, differed by up to 0.02 eV in the barrier (at most 8%) and up to 0.13 eV in the binding energy (29% of that one).", "definitions": "A minimum counts if the guest has pulled none of the sheet's atoms from its place, or else only where no other was found. A landing is the lowest such one that an atom dropped from that side relaxed into, which can lie within the sheet, or at which the proposed paths stopped at over 2.1 Å from the middle on that side, if the way from there has the same top. A barrier is the path's top over that landing, so it leaves out the energy to get away again afterwards. The binding energy is the free atom's and the empty sheet's, less that of the deepest minimum that counts, which needn't lie on the path. A height is over the sheet's middle plane, as that lies about the atom. The solid metal is Mn started in its antiferromagnetic γ form, which in r²SCAN+rVV10 slides to bcc.", "doubts": ["Some of these results are doubtful; see the notes after them."], "empty_sheet": {"cell": "Hf16Se32", "unstrained_lattice_constant_A": 3.755, "faces_are_alike": true, "widest_straight_channel_radius_to_the_nuclei_A": 1.24, "cell_moment_muB": {"r²SCAN+rVV10": 0.0, "HSE06+rVV10": 0.0, "rev-vdW-DF2": 0.0, "RPBE": 0.0}, "highest_filled_and_lowest_empty_level_from_the_upper_vacuum_eV": {"r²SCAN+rVV10": [-5.88, -4.96], "HSE06+rVV10": [-6.13, -4.84]}}, "free_atom_moment_muB": {"r²SCAN+rVV10": 5.0, "HSE06+rVV10": 5.0, "rev-vdW-DF2": 5.0, "RPBE": 5.0}, "energies": {"barrier_from_above_eV": {"r²SCAN+rVV10": 2.15, "HSE06+rVV10": 2.31, "rev-vdW-DF2": 1.76, "RPBE": 1.82}, "binding_energy_eV": {"r²SCAN+rVV10": 2.08, "HSE06+rVV10": 1.67, "rev-vdW-DF2": 2.3, "RPBE": 1.81}, "top_over_the_free_atom_eV": {"r²SCAN+rVV10": 0.07, "HSE06+rVV10": 0.64, "rev-vdW-DF2": -0.54, "RPBE": 0.01}, "deepest_minimum_over_the_solid_metal_eV": {"r²SCAN+rVV10": 1.38}, "top_over_the_solid_metal_eV": {"r²SCAN+rVV10": 3.53}}, "rates": {"about": "log₁₀ of the passages a second of an atom at the upper landing, by Arrhenius's law with an assumed, and not calculated, attempt frequency of 10¹³ per second. It leaves out getting away on the far side, and the atom's leaving by easier ways.", "at_100_C": {"r²SCAN+rVV10": -16.0, "HSE06+rVV10": -18.2, "rev-vdW-DF2": -10.8, "RPBE": -11.6, "spread_in_decades": 7.4}, "at_400_C": {"r²SCAN+rVV10": -3.1, "HSE06+rVV10": -4.3, "rev-vdW-DF2": -0.2, "RPBE": -0.6, "spread_in_decades": 4.1}}, "landing_from_above": {"height_A": 2.29, "nearest_neighbours_A": {"Se": [2.38, 2.4, 2.4], "Hf": [3.14, 3.14, 3.33]}, "guest_hirshfeld_moment_muB": 4.06, "guest_bader_charge_e": 0.93, "largest_move_of_a_sheet_atom_A": 0.18, "cell_moment_muB": {"r²SCAN+rVV10": 3.0, "HSE06+rVV10": 3.0, "rev-vdW-DF2": 3.0, "RPBE": 3.0}, "highest_filled_and_lowest_empty_level_from_the_upper_vacuum_eV": {"r²SCAN+rVV10": [-4.93, -4.73], "HSE06+rVV10": [-4.99, -4.58]}}, "top_of_the_path": {"height_A": 0.0, "nearest_neighbours_A": {"Se": [2.43, 2.43], "Hf": [2.59, 2.59, 3.23, 3.23]}, "guest_hirshfeld_moment_muB": 3.56, "guest_bader_charge_e": 0.61, "sheet_bonds_opened": ["Hf–Se from 2.67 to 4.21 Å", "Hf–Se from 2.67 to 4.21 Å"], "largest_move_of_a_sheet_atom_A": 0.97, "cell_moment_muB": {"r²SCAN+rVV10": 3.0, "HSE06+rVV10": 3.0, "rev-vdW-DF2": 3.0, "RPBE": 3.0}, "highest_filled_and_lowest_empty_level_from_the_upper_vacuum_eV": {"r²SCAN+rVV10": [-5.13, -4.95], "HSE06+rVV10": [-5.21, -4.84]}, "energy_of_bending_the_sheet_alone_eV": 2.71}, "path": {"about": "From above to below, in r²SCAN+rVV10, without the finer mesh. Energies count from the landing from above, and the images' include the smearing's entropy.", "steps": [{"minimum_eV": 0.0, "height_A": 2.29, "nearest_neighbours_A": {"Se": [2.38, 2.4, 2.4], "Hf": [3.14, 3.14, 3.33]}}, {"hop": "climbed", "images_height_A": [2.28, 1.47, 1.13, 0.74, 0.0, -0.72, -1.11, -1.57, -2.28], "images_eV": [0.0, 0.29, 0.74, 1.43, 1.94, 1.46, 0.77, 0.21, 0.0], "images_cell_moment_muB": [3.0, 3.0, 3.0, 3.0, 3.0, 3.0, 3.0, 3.0, 3.0]}, {"minimum_eV": 0.0, "height_A": -2.29, "nearest_neighbours_A": {"Se": [2.38, 2.4, 2.4], "Hf": [3.14, 3.14, 3.33]}}]}, "structures": {"about": "Cartesian positions in Å, from r²SCAN+rVV10, of the guest and of 24 of the sheet's atoms about its way.", "cell": [[15.019, 0.0, 0.0], [-7.51, 13.007, 0.0], [0.0, 0.0, 17.0]], "empty": ["Hf -0.94 1.63 0.00", "Se 0.94 0.54 1.56", "Se -0.94 -0.54 -1.55", "Se -0.94 3.79 1.56", "Se -2.82 2.71 -1.56", "Hf 0.94 -1.63 0.00", "Se 2.82 -2.71 1.55", "Se 0.94 -3.79 -1.56", "Hf 2.81 1.63 0.00", "Se 4.69 0.54 1.56", "Se 2.82 -0.54 -1.56", "Hf 0.94 4.88 0.00", "Se 2.82 3.79 1.55", "Se 0.94 2.71 -1.56", "Hf 4.69 -1.62 0.00", "Se 4.69 2.71 -1.56", "Se -4.69 -2.71 1.56", "Hf -4.69 1.62 0.00", "Se -2.82 0.54 1.56", "Se -4.69 -0.54 -1.56", "Hf -0.94 -4.88 0.00", "Hf -2.82 -1.62 0.00", "Se -0.94 -2.71 1.56", "Se -2.82 -3.79 -1.55"], "landing_from_above": ["Mn -0.89 -0.51 2.32", "Hf -0.93 1.63 0.03", "Se 1.08 0.62 1.63", "Se -0.92 -0.53 -1.52", "Se -0.94 3.79 1.58", "Se -2.80 2.71 -1.54", "Hf 0.94 -1.62 0.02", "Se 2.82 -2.71 1.59", "Se 0.95 -3.78 -1.54", "Hf 2.84 1.64 -0.06", "Se 4.70 0.55 1.55", "Se 2.82 -0.55 -1.57", "Hf 0.94 4.85 0.00", "Se 2.83 3.80 1.55", "Se 0.93 2.71 -1.57", "Hf 4.67 -1.61 0.00", "Se 4.71 2.72 -1.59", "Se -4.68 -2.70 1.55", "Hf -4.75 1.68 -0.05", "Se -2.91 0.56 1.62", "Se -4.69 -0.53 -1.56", "Hf -0.92 -4.95 -0.05", "Hf -2.88 -1.66 -0.08", "Se -0.97 -2.80 1.62", "Se -2.80 -3.80 -1.56"], "top_of_the_path": ["Mn 0.00 0.00 0.00", "Hf -1.12 2.22 0.75", "Se 0.88 0.89 2.09", "Se -0.88 -0.88 -2.09", "Se -0.98 4.34 2.04", "Se -2.68 2.77 -1.28", "Hf 1.12 -2.22 -0.75", "Se 2.68 -2.77 1.28", "Se 0.98 -4.34 -2.04", "Hf 2.71 1.69 0.43", "Se 4.71 0.44 1.67", "Se 2.76 -0.31 -1.46", "Hf 0.95 5.04 0.20", "Se 2.85 3.97 1.79", "Se 0.75 2.65 -1.09", "Hf 4.68 -1.61 -0.04", "Se 4.57 2.67 -1.36", "Se -4.57 -2.67 1.36", "Hf -4.68 1.61 0.04", "Se -2.76 0.31 1.46", "Se -4.71 -0.44 -1.67", "Hf -0.95 -5.04 -0.20", "Hf -2.71 -1.69 -0.43", "Se -0.75 -2.65 1.09", "Se -2.85 -3.97 -1.79"]}, "notes_on_the_results": {"doubts": ["The finer k-mesh moved r²SCAN+rVV10's binding energy from 2.47 to 2.08 eV, so it probably depends on the cell's size too. On that mesh the guest leaves a band partly filled, which at this coverage costs an energy that a lone atom wouldn't pay."]}, "run_times": ["relaxation with r²SCAN+rVV10 in our DFT code (3 atoms): 8 s on 8 vCPUs (AMD EPYC).", "starting structures, relaxed by the learned potential PET-MAD-S 1.6 (48 atoms): 27 s on 4 vCPUs (AMD EPYC).", "r²SCAN+rVV10 relaxations in our DFT code, with searches for lower electronic states, 7 runs (48 to 49 atoms): 54 to 511 s each on 16 vCPUs (AMD EPYC, Intel Xeon).", "a search for resting places and paths, by the learned potential PET-MAD-S 1.6 (49 atoms): 179 s on 8 vCPUs (Intel Xeon).", "r²SCAN+rVV10 climbing elastic band in our DFT code, with a search for lower electronic states at its top, 2 runs (49 atoms): 1,127 to 1,131 s each on 16 vCPUs (AMD EPYC).", "single points in our DFT code, with searches for lower electronic states, by r²SCAN+rVV10, rev-vdW-DF2, RPBE, 5 runs (1 to 49 atoms): 38 to 852 s each on 16 vCPUs (AMD EPYC, Intel Xeon 6975P-C).", "HSE06+rVV10 single point in our DFT code, started from r²SCAN+rVV10's, with searches for lower electronic states, 4 runs (1 to 49 atoms): 14 to 36 s each on one H200.", "single points in our DFT code, with searches for lower electronic states, by r²SCAN+rVV10 (48 atoms): 72 s on 16 vCPUs (Intel Xeon).", "r²SCAN+rVV10 relaxation of the solid metal in our DFT code (2 atoms): 13 s on 8 vCPUs (AMD EPYC)."]}